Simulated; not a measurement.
{"formula": "Na2Mn2O3", "space_group": "P4_32_12", "property": "relaxed structure and formation energy", "method": {"name": "r²SCAN+U (U = 1.7 eV on Mn)", "program": "dft", "known_error": "On oxides and halides with a U in our tests, it missed measured formation enthalpies by 0.03 eV per atom and volumes by 1% on average. Its competing phases and elements may have used any of our builds. Put on one zero, their energies agreed within 0.13 meV per atom in nine of ten, but about one magnetic run in fifty ended in another state."}, "notes": ["A learned potential took the relaxation's first steps, and DFT finished it. No distortion of lower symmetry was looked for, except any that an order of spins or orbitals brings, so the crystal may be unstable against one.", "The hull is built from a list of measured and predicted phases of these elements, in the same method. Most of those were relaxed by a learned potential and then loosely by DFT, which in a few left the potential's cell as it was.", "The energies of the metals with a U, and of O₂, F₂ and Cl₂, each have a shift that is fitted to measured formation enthalpies.", "A label such as O1 counts that element's sites, in the structure's order.", "The formation energy is relative to bcc Na, Mn's fitted energy and O₂'s fitted energy.", "In our tests on oxides of divalent Mn or Ni, the gap in r²SCAN with a U was mostly too narrow, by up to 1.8 eV.", "r²SCAN+U can choose the wrong magnetic order, or give one to a crystal that really has none."], "caution": "Some of these results are doubtful; see the notes after them.", "values": {"formation_energy_eV_per_atom": -1.788, "energy_above_hull_meV_per_atom": 0, "band_gap_eV": 1.28, "gap_is_direct": false, "least_direct_gap_eV": 1.4, "density_g_per_cm3": 3.59, "volume_Å3_per_atom": 13.47, "magnetic_order": "antiferromagnetic", "kind_of_order_is_decided_in_this_method": true, "net_moment_μB_per_formula_unit": 0.0, "dimensions_of_bonding": 3, "is_polar": false, "nearest_neighbours_Å": {"Mn–O": 1.98, "Na–O": 2.3}, "neighbours": {"Na": "5 O (4 at 2.30 to 2.38 and 1 at 3.10 Å) and 3 Mn (2 at 3.04 and 1 at 3.07 Å) [1 more O at 3.71 Å]", "Mn": "4 O (1 at 1.98, 2 at 2.06 and 1 at 2.12 Å) [MnO₄, with angles of 92 to 124°]", "O1": "2 Mn at 1.98 Å (138° apart) and 4 Na (2 at 2.30 and 2 at 3.10 Å)", "O2": "3 Mn (2 at 2.06 and 1 at 2.12 Å) and 3 Na (2 at 2.36 and 1 at 2.38 Å)"}, "shortest_distances_of_other_pairs_Å": {"Mn–Mn": 2.88, "Na–Na": 3.14}, "lowest_mixture_of_other_formulas": [{"formula": "Na4Mn2O5", "space_group": "Fddd", "share_of_atoms": 0.524, "formation_energy_eV_per_atom": -1.892}, {"formula": "NaMnO2", "space_group": "Pmmn", "share_of_atoms": 0.381, "formation_energy_eV_per_atom": -2.05, "structure_is_from": "the Materials Project"}, {"formula": "Mn", "share_of_atoms": 0.095}], "energy_above_that_mixture_meV_per_atom": -16}, "measured": ["Measured at an unlisted temperature: a = 6.421 Å and c = 9.477 Å (Pfeiffer and Jansen, Zeitschrift für Kristallographie - New Crystal Structures 224, 163, 2009; COD 8103012). The relaxed volume is 3.5% smaller. In the measured cell, the relaxed fractional coordinates put every atom within 0.05 Å of its measured place.", "Measured: volume 13.95 Å³/atom (293 K, diffraction)."], "structure": {"cell": {"a": 6.384, "c": 9.256}, "sites": [["Na", "8b", 0.0208, 0.2373, 0.3637], ["Mn", "8b", 0.0402, 0.2582, 0.8862], ["O", "4a", 0.688, 0.688, 0], ["O", "8b", 0.0047, 0.2557, 0.1077]], "relaxed_in": "r²SCAN+U (U = 1.7 eV on Mn)", "before_relaxation": {"source": "a measured one from the Crystallography Open Database", "space_group": "P4_32_12", "cell": {"a": 6.421, "c": 9.477}, "sites": [["Na", "8b", 0.0245, 0.2399, 0.3618], ["Mn", "8b", 0.0423, 0.2535, 0.8861], ["O", "4a", 0.6844, 0.6844, 0], ["O", "8b", 0, 0.2572, 0.1039]]}}, "notes_on_the_results": {"notes": ["Through its 5 O, Na shares a face with 1 Na, edges with 4 Mn, and corners with 9 Na (Na–O–Na 88 to 172°) and 5 Mn. Through its 4 O, Mn shares edges with 4 Na and 1 Mn, and corners with 5 Na and 5 Mn (Mn–O–Mn 102 to 171°).", "Learned potentials relaxed some other structures of this formula and put them higher, and DFT didn't calculate them, so one may still be lower. The nearest are in space groups C2/c and P2_1/c, and are estimated to lie about 30 and 30 meV per atom higher.", "The relaxed crystal is itself among the listed phases, and the Materials Project or the COD lists a sample in its space group.", "The lowest calculated mixture of competing phases rests on the fitted energy of Mn, with which that metal's compounds are usually off by 0.1 eV for each of its atoms, and seldom by over 0.3. Alloys and other metal-rich compounds of Mn are left out in r²SCAN+U, and one of them might lower the mixture.", "Occupations of the d shells' natural orbitals, out of 1 for each spin, with U = 1.7 eV on Mn: Mn, majority 1.00 × 2, 0.99, 0.98, 0.96 and minority 0.10 × 2, 0.08, 0.05 × 2.", "The band gap is indirect, from a point near k = (0.45, 0, 0) to Γ. The least direct gap lies at Γ. Here k is in the reciprocal axes of the conventional cell."]}, "run_times": {"relaxation_and_ground_state": ["The learned potential PET-OMat, first guess at the structure, which DFT may not use (28 atoms): 10 s on 4 vCPUs (AMD EPYC).", "r²SCAN+U single point, 2 runs (28 atoms, 36 k-points, spin-polarised): 43 to 46 s each on 4 vCPUs (AMD EPYC).", "r²SCAN+U single point, 36 runs (spin-polarised): from 16 s to 44 s (both of those: 28 atoms, 75 k-points, light settings) on 16 vCPUs (AMD EPYC), summing to 18 min.", "r²SCAN+U search for the lowest filling of the orbitals (28 atoms, 8 k-points, spin-polarised, light settings): 57 s on 4 vCPUs (AMD EPYC).", "r²SCAN+U relaxation, 2 runs (28 atoms, spin-polarised): 28 s (36 k-points, 6 steps) and 35 s (75 k-points, 5 steps) on 16 vCPUs (AMD EPYC).", "r²SCAN+U single point with band energies, 3 runs (28 atoms, 96 k-points, spin-polarised): from 34 s (bands at 14 k-points) to 55 s (bands at 66 k-points) on 16 vCPUs (AMD EPYC), summing to 2.2 min.", "Together these used 5.8 vCPU-hours."]}}